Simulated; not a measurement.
{"series": "Reduction of Mo(V) with 2 × fluoride, at a net charge of q, to Mo(IV), with a proton for each electron", "what_changes": "the net charge q, by protons", "about": "These values are gathered from the members' own records, and the series may have further members that aren't given here. A pair of members is compared in the methods that have both. The methods disagree on it if two put it in opposite orders, each by more than any stated margin, and it's otherwise too close to tell if one is within that margin. Signs are counted likewise. A percentage is null where the mean size is within the margin. Agreement between methods doesn't show that they're right.", "quantities": [{"quantity": "standard potential against the hydrogen electrode, in V, with 12 outer waters", "methods_and_checks": ["Single points in def2-TZVPD and SMD water, with any CCSD(T) in a local approximation (DLPNO) and near its basis limit, on B3LYP-D4's structures and vibrations of the lowest forms that a learned potential proposed, at 25 °C. Any CCSD(T) has ωB97M-V's outer waters. All methods share their arrangements, which scatter by about 6 kJ/mol a solute, so small differences between members may be chance. Against 76 potentials that were measured, or follow from measured constants, ωB97M-V's values with 12 outer waters were 0.20 V off on average (34% of their mean size), with a mean error of +0.12. The other methods' average misses were: PBE0-D3(BJ) 0.19, r²SCAN-D4 0.31, CCSD(T) 0.08 (on 12). Between like-charged cases that differ only in the ion or the ligand, the 104 changes were off by 35% of their measured mean size, and 96% of the 83 of 0.2 V or more had the right sign. Within one oxidation state, the 46 changes were off by 14% of their measured mean size, and 100% of the 35 of 0.2 V or more had the right sign. The check of ωB97M-V, whose marks were 0.3 V, 50% and 85%, was passed."], "members": [{"member": "q = 0", "note": "[MoOF₂(OH)(H₂O)₂] + H⁺ + e⁻ ⇌ [MoF₂(OH)₂(H₂O)₂]. Its record lists a doubt.", "ωB97M-V": -0.18, "PBE0-D3(BJ)": -0.29, "r²SCAN-D4": -0.57}, {"member": "q = −1", "note": "[MoOF₂(OH)₂]⁻ + H₂O + H⁺ + e⁻ ⇌ [MoF₂(OH)₃(H₂O)]⁻.", "ωB97M-V": -0.12, "PBE0-D3(BJ)": -0.32, "r²SCAN-D4": -0.48}, {"member": "q = −2", "note": "[MoOF₂(OH)₃]²⁻ + H⁺ + e⁻ ⇌ [MoF₂(OH)₄]²⁻.", "ωB97M-V": -0.31, "PBE0-D3(BJ)": -0.33, "r²SCAN-D4": -0.62}], "agreement": {"margin": 0.05, "all methods": {"on_each_member's_sign": {"agree": 3, "disagree": 0}, "on_each_pair's_order": {"agree": 0, "disagree": 0, "too_close_to_tell": 3}}, "PBE0-D3(BJ) against ωB97M-V": {"on_each_member's_sign": {"agree": 3, "disagree": 0}, "on_each_pair's_order": {"agree": 0, "disagree": 0, "too_close_to_tell": 3}, "mean_difference": -0.11, "mean_absolute_difference_as_percent_of_the_mean_size": 54.1, "mean_absolute_difference_in_changes_between_members_as_percent_of_their_mean_size": 94.7}, "r²SCAN-D4 against ωB97M-V": {"on_each_member's_sign": {"agree": 3, "disagree": 0}, "on_each_pair's_order": {"agree": 2, "disagree": 0, "too_close_to_tell": 1}, "mean_difference": -0.353, "mean_absolute_difference_as_percent_of_the_mean_size": 173.8, "mean_absolute_difference_in_changes_between_members_as_percent_of_their_mean_size": 42.1}}}, {"quantity": "standard potential against the hydrogen electrode, in V, with no outer waters", "methods_and_checks": ["Single points in def2-TZVPD and SMD water, with any CCSD(T) in a local approximation (DLPNO) and near its basis limit, on B3LYP-D4's structures and vibrations of the lowest forms that a learned potential proposed, at 25 °C. Each species' form was chosen by ωB97M-V, allowing for outer waters, and so needn't be its lowest without them, or in another method. Against 76 potentials that were measured, or follow from measured constants, ωB97M-V's values with no outer waters were 0.47 V off on average (83% of their mean size), with a mean error of +0.43. The other methods' average misses were: PBE0-D3(BJ) 0.36, r²SCAN-D4 0.27, LC-ωPBE-D3(BJ) 0.44, CCSD(T) 0.29 (on 12). Between like-charged cases that differ only in the ion or the ligand, the 104 changes were off by 29% of their measured mean size, and 99% of the 83 of 0.2 V or more had the right sign. Within one oxidation state, the 46 changes were off by 18% of their measured mean size, and 100% of the 35 of 0.2 V or more had the right sign. The check of ωB97M-V, whose marks were 0.3 V, 50% and 85%, was missed."], "members": [{"member": "q = 0", "note": "[MoOF₂(OH)(H₂O)₂] + H⁺ + e⁻ ⇌ [MoF₂(OH)₂(H₂O)₂]. Its record lists a doubt.", "ωB97M-V": -0.13, "PBE0-D3(BJ)": -0.21, "r²SCAN-D4": -0.48, "LC-ωPBE-D3(BJ)": -0.07}, {"member": "q = −1", "note": "[MoOF₂(OH)₂]⁻ + H₂O + H⁺ + e⁻ ⇌ [MoF₂(OH)₃(H₂O)]⁻.", "ωB97M-V": -0.47, "PBE0-D3(BJ)": -0.63, "r²SCAN-D4": -0.84, "LC-ωPBE-D3(BJ)": -0.46}, {"member": "q = −2", "note": "[MoOF₂(OH)₃]²⁻ + H⁺ + e⁻ ⇌ [MoF₂(OH)₄]²⁻.", "ωB97M-V": -0.27, "PBE0-D3(BJ)": -0.38, "r²SCAN-D4": -0.66, "LC-ωPBE-D3(BJ)": -0.21}], "agreement": {"margin": 0.05, "all methods": {"on_each_member's_sign": {"agree": 3, "disagree": 0}, "on_each_pair's_order": {"agree": 3, "disagree": 0}}, "PBE0-D3(BJ) against ωB97M-V": {"on_each_member's_sign": {"agree": 3, "disagree": 0}, "on_each_pair's_order": {"agree": 3, "disagree": 0}, "mean_difference": -0.117, "mean_absolute_difference_as_percent_of_the_mean_size": 40.2, "mean_absolute_difference_in_changes_between_members_as_percent_of_their_mean_size": 23.5}, "r²SCAN-D4 against ωB97M-V": {"on_each_member's_sign": {"agree": 3, "disagree": 0}, "on_each_pair's_order": {"agree": 3, "disagree": 0}, "mean_difference": -0.37, "mean_absolute_difference_as_percent_of_the_mean_size": 127.6, "mean_absolute_difference_in_changes_between_members_as_percent_of_their_mean_size": 11.8}, "LC-ωPBE-D3(BJ) against ωB97M-V": {"on_each_member's_sign": {"agree": 3, "disagree": 0}, "on_each_pair's_order": {"agree": 3, "disagree": 0}, "mean_difference": 0.0433, "mean_absolute_difference_as_percent_of_the_mean_size": 14.9, "mean_absolute_difference_in_changes_between_members_as_percent_of_their_mean_size": 14.7}}}]}